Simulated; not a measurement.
{"formula": "Na4CeAc3S8", "space_group": "R-3m", "property": "Bader charges", "method": {"name": "r²SCAN+rVV10, with Bader's analysis of the density", "program": "our DFT code", "known_error": "In our tests on over 100 crystals, our DFT code's and VASP's mean charges of an element differed by 0.01 e in the median, and by about 0.3 e at most, in perchlorates, where our DFT code's match a calculation with all the electrons."}, "notes": ["A Bader charge is not an oxidation state: in a salt it's usually smaller, and in an alloy it also counts how the atoms share the space.", "Our own script averages the atoms' charges, and gives any maximum of the density on a bond between two like atoms of a non-metal or metalloid to those atoms.", "The values leave out spin–orbit coupling.", "The remaining notes are on the crystal's structure and ground state.", "r²SCAN leaves the 4f electron of trivalent Ce at the Fermi level, which can make an insulator a metal. A partly filled 4f shell has several states in r²SCAN, and a calculation can end in one that is up to 0.1 eV per atom above the lowest.", "r²SCAN+rVV10 can choose the wrong magnetic order, or give one to a crystal that really has none."], "caution": "The crystal's structure or ground state is in some doubt; see the notes after the results.", "values": {"mean_charges_e": {"Na": 0.87, "Ce": 1.89, "Ac": 2.04, "S": -1.44}, "mean_basin_volumes_Å3": {"Na": 9.9, "Ce": 20.8, "Ac": 24.5, "S": 36.0}}, "structure": {"cell": {"a": 8.6, "c": 19.739}, "sites": [["Na", "3a", 0, 0, 0], ["Na", "9e", 0.5, 0, 0], ["Ce", "3b", 0, 0, 0.5], ["Ac", "9d", 0.5, 0, 0.5], ["S", "6c", 0, 0, 0.2491], ["S", "18h", 0.1621, 0.8379, 0.5807]], "relaxed_in": "r²SCAN+rVV10", "starting_structure": "a calculated one from the Alexandria database"}, "ground_state": {"method": "r²SCAN+rVV10", "program": "our DFT code", "energy_above_hull_meV_per_atom": 10, "magnetic_order": "ferromagnetic", "kind_of_order_is_decided_in_this_method": false}, "notes_on_the_results": {"notes": ["The remaining notes are on the crystal's structure and ground state.", "The magnetic order is undecided, since the lowest states are too close to rank with confidence. The spins lie 8.2 Å or more apart and hardly couple, so they would be paramagnetic at all but the lowest temperatures.", "Beside the open 4f shell of trivalent Ce, the gap in r²SCAN+rVV10 usually opens at the 4f levels, and one of this size was typically a third of HSE06's in our tests."]}, "run_times": {"this_property": ["Our DFT code, r²SCAN+rVV10 single point with Bader charges (16 atoms, 128 k-points, spin-polarised): 20 s on 16 vCPUs (AMD EPYC)."]}}